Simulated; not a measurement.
{"formula": "Na2HPO4·H2O", "space_group": "P-1", "property": "electronic permittivity and Born charges", "method": {"name": "HSE06 perturbation theory, with the ions held, on the structure from r²SCAN", "program": "dft", "known_error": "In our tests of HSE06 on 19 crystals without moments, the electronic permittivity was typically 2% from the measured one, and at worst 35% too low, but no tested crystal was molecular or hydrogen-bonded."}, "notes": ["The indices and the reflectance, at normal incidence, hold well below the gap and above the vibrations, and the polarisability is by Clausius and Mossotti's relation. A single permittivity is a mean over directions, and the single index and the reflectance follow from the mean electronic permittivity. The principal indices are listed lowest first, and the birefringence is their spread.", "Tensors have x along a and y in the plane of a and b, and a Born tensor is that of the atom at its site's listed position, with a row for each direction of the field. An element's sites are numbered in the structure's order.", "The structure's stability wasn't tested in HSE06.", "The remaining notes are on the crystal's structure and ground state.", "The gap in r²SCAN is typically 20 to 30% too narrow, by our tests."], "structure": {"cell": {"a": 5.547, "b": 5.689, "c": 7.894, "alpha": 103.38, "beta": 107.89, "gamma": 102.33}, "sites": [["Na", "2i", 0.0166, 0.1647, 0.2147], ["Na", "2i", 0.2329, 0.7771, 0.4301], ["H", "2i", 0.2505, 0.3623, 0.9437], ["H", "2i", 0.3007, 0.7829, 0.1156], ["H", "2i", 0.4454, 0.0719, 0.1589], ["P", "2i", 0.3695, 0.4151, 0.7057], ["O", "2i", 0.2048, 0.2682, 0.8084], ["O", "2i", 0.2715, 0.9414, 0.0992], ["O", "2i", 0.2707, 0.6413, 0.6883], ["O", "2i", 0.3038, 0.2142, 0.5203], ["O", "2i", 0.3323, 0.5058, 0.1715]], "relaxed_in": "r²SCAN", "starting_structure": "a calculated one from the Materials Project"}, "values": {"electronic_permittivity": 2.22, "refractive_index": 1.49, "principal_refractive_indices": [1.466, 1.496, 1.509], "birefringence": 0.043, "reflectance_below_the_gap": 0.039, "electronic_polarisability_Å3_per_formula_unit": 7.58, "electronic_permittivity_tensor": [[2.15, -0.02, 0], [-0.02, 2.24, 0.02], [0, 0.02, 2.27]], "born_charges_e": [{"site": "Na1", "mean": 1.11, "tensor": [[1.16, 0.06, 0], [0, 1.09, 0.05], [0.05, -0.01, 1.09]]}, {"site": "Na2", "mean": 1.1, "tensor": [[1.17, -0.03, 0.01], [0, 1.07, -0.04], [-0.02, 0.03, 1.06]]}, {"site": "H1", "mean": 0.72, "tensor": [[0.37, -0.03, -0.14], [-0.01, 0.32, 0.05], [-0.18, 0.14, 1.48]]}, {"site": "H2", "mean": 0.58, "tensor": [[0.38, -0.28, 0.01], [-0.18, 0.99, -0.13], [-0.01, -0.15, 0.36]]}, {"site": "H3", "mean": 0.55, "tensor": [[0.37, 0.18, 0.05], [0.27, 0.8, 0.31], [0.08, 0.23, 0.5]]}, {"site": "P", "mean": 3.0, "tensor": [[2.85, -0.08, -0.01], [-0.32, 2.99, -0.1], [0.04, -0.09, 3.16]]}, {"site": "O1", "mean": -1.39, "tensor": [[-1.25, -0.34, 0.32], [-0.32, -1.23, 0.27], [0.39, 0.26, -1.71]]}, {"site": "O2", "mean": -1.08, "tensor": [[-0.87, 0.03, 0.03], [-0.07, -1.41, -0.11], [-0.01, -0.03, -0.96]]}, {"site": "O3", "mean": -1.52, "tensor": [[-1.37, 0.3, -0.11], [0.41, -1.95, -0.03], [-0.13, 0.05, -1.23]]}, {"site": "O4", "mean": -1.47, "tensor": [[-1.16, 0.12, 0.15], [0.15, -1.35, -0.3], [0.15, -0.42, -1.91]]}, {"site": "O5", "mean": -1.6, "tensor": [[-1.64, 0.07, -0.33], [0.08, -1.32, 0.05], [-0.37, -0.01, -1.85]]}]}, "ground_state": {"method": "r²SCAN", "program": "dft", "energy_above_hull_meV_per_atom": 0, "magnetic_order": "none"}, "run_times": {"this_property": ["HSE06 single point (22 atoms, 12 k-points): 10 s on 16 vCPUs (AMD EPYC).", "HSE06 DFPT permittivity and Born charges with their ground state (22 atoms, 12 k-points, further k-points of its own for the field's response): 65 s on 16 vCPUs (AMD EPYC).", "Together these used 20 vCPU-minutes."]}}